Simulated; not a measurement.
{"property": "XPS core-level shifts at a defect", "host": "monoclinic HfO₂", "formula": "HfO2", "space_group": "P2_1/c", "defect": "Si on a site of Hf next to an interstitial N", "symbol": "Si_Hf–N_i(+3)", "charge": 3, "series": ["Core-level shifts of Si in monoclinic HfO₂", "Core-level shifts of N in monoclinic HfO₂", "Core-level shifts of the host's atoms around a guest on a site of Hf next to an interstitial N in monoclinic HfO₂"], "method": "Every value is calculated by DFT, and not measured, in the plane-wave PAW program VASP 6.6.1. The cell has 144 sites, on a lattice from r²SCAN in our DFT code, with one mean-value k-point, a cutoff of 410 eV and the PAW files Hf_sv_GW, N, O and Si_GW. The start is the lowest state of this charge in an earlier search of many sites, shapes and spins, in r²SCAN and HSE06. Its relaxation is in the meta-GGA r²SCAN, as a closed shell. That state's bonds, charges and core levels are used to choose at most three atoms, within 5.5 Å of the defect. On that structure, r²SCAN, the screened hybrid HSE06 and the GGA PBEsol give each one's binding energy as the difference of two total energies (ΔSCF), without and with a whole core hole. Its electron leaves the cell, the valence electrons relax, and the atoms and the other core electrons are held. The hole has no spin, and there is no spin–orbit coupling. Such an energy holds a constant of the PAW file, so only its shift is given, from a reference in the same supercell. Our own code aligns each cell with the perfect one by its far atoms' core levels, and takes out the potential of a charged defect's images, as Kumagai and Oba's point charges (Phys. Rev. B 89, 195205) in the crystal's calculated static permittivity. Bader charges are from critic2, with the smooth valence density summed in the whole density's basins, so they can differ from all-electron ones. The warm-ups start from neutral atoms' density, which in a charged cell draws a harmless warning from VASP's mixer (BRMIX).", "definitions": "A positive shift is to a higher binding energy. It's that between two peaks of one sample, with one Fermi level, in the limit of few defects. A defect that moves the Fermi level also moves all the peaks together, which isn't counted. A charged defect's own potential is counted, with no screening by free carriers or by a nearby defect of the other sign. The initial-state part is from the Kohn–Sham core level in the ground state, and the screening part is the rest, which is negative where the electrons screen the hole better than at the reference. The final state is the one that an SCF with a closed shell reached, and there are no satellites, widths or intensities. Few atoms lie beside a dilute defect, so a shift doesn't show that its peak could be seen. A small v is a vacancy.", "lab_check": "This method missed its lab check, whose mark was a mean miss of 25%. On 36 shifts of a host's atom with one or two known bonds changed, r²SCAN's mean miss was 0.63 eV, or 56% of the measured shifts' mean size (59% in HSE06 and 52% in PBEsol). Of the 34 that were measured at 0.3 eV or more, it gave 33 the right sign and 1 almost no shift, but it gave the smaller shift of Si–H in silicon the wrong sign. All are lines of O, C, Si, Ge or As, so no metal's line was checked, and none was measured at a lone defect in a bulk crystal. They are of the same bond at a surface, at an interface or in a film, where its strain, screening and charge differ. Our shift was too large in 13 of the 14 where our defect was charged (mostly O–H), and too small in 15 of the 22 where it was neutral. On 6 shifts between two forms of a guest, mostly in heavily doped or implanted samples, r²SCAN's mean miss was 2.55 eV (89%), with every sign right. Most of that miss is from two shifts in SiO₂ between forms of opposite charge, which it made about 2.5 times too large.", "known_error": "In our tests in r²SCAN, a cell about twice as large moved 35 shifts at 16 charged defects by a mean 0.02 eV (1.5% of their mean size) and at most 0.08, and 12 shifts at 6 neutral ones by a mean 0.04 eV (6%) and at most 0.15, at a deep defect in silicon. A cutoff of 600 eV with harder PAW files for the light elements moved 20 shifts by a mean 0.01 eV (0.7%). Like atoms' core levels in the perfect cells differ by up to 0.04 eV, and mostly by under 0.01, so a shift of under 0.1 eV means little. Searching 61 defects again, with three times the random moves, found a lower state at 7 of their 183 stable charges (4%).", "notes": ["In our tests on a few gas molecules, the frozen core of this PAW file for Si made Si 2p shifts about 10% larger than all-electron ΔSCF's in PySCF with bonds to F or Cl, and about 20% with bonds to O."], "lines": [{"line": "Si 2p", "atom": "Si1", "which": "the defect's own Si", "neighbours_in_r²SCAN": "4 O at 1.70 to 1.78 Å and 1 N at 1.87 Å", "Bader_charge_in_r²SCAN_e": 3.16, "against": "the line of Si_Hf(0) in the same crystal", "shift_eV": {"r²SCAN": 0.98, "HSE06": 1.02, "PBEsol": 0.92}, "agreement_between_methods": "The three methods agree on the sign. They span 0.10 eV, or 10% of their mean size.", "parts_in_r²SCAN_eV": {"initial_state": 1.17, "screening": -0.19}, "alignment_and_images_included_in_r²SCAN_eV": 0.6, "reference_sites_in_r²SCAN": [{"neighbours": "4 O at 1.64 to 1.73 Å", "Bader_charge_e": 3.15}]}, {"line": "N 1s", "atom": "N2", "which": "the defect's own N", "neighbours_in_r²SCAN": "3 O at 1.37 to 1.44 Å, 1 Si at 1.87 Å and 1 Hf at 2.76 Å", "Bader_charge_in_r²SCAN_e": 0.23, "against": "the line of N_O(-1) in the same crystal", "shift_eV": {"r²SCAN": 10.59, "HSE06": 10.76, "PBEsol": 10.18}, "agreement_between_methods": "The three methods agree on the sign. They span 0.58 eV, or 6% of their mean size.", "parts_in_r²SCAN_eV": {"initial_state": 9.87, "screening": 0.72}, "alignment_and_images_included_in_r²SCAN_eV": 0.72, "reference_sites_in_r²SCAN": [{"neighbours": "4 Hf at 2.10 to 2.17 Å and 4 O at 2.57 to 2.70 Å", "Bader_charge_e": -1.7}]}, {"line": "O 1s", "atom": "O4", "which": "the O whose bonds the defect changes most, or one of several such, which is on or near a site of its own, 1.4 Å from the nearest part of the defect", "neighbours_in_r²SCAN": "1 N at 1.39 Å and 2 Hf at 2.18 to 2.37 Å", "Bader_charge_in_r²SCAN_e": -0.81, "against": "the line of O on the same kind of site in the perfect crystal", "shift_eV": {"r²SCAN": 2.97, "HSE06": 3.06, "PBEsol": 2.83}, "shift_from_the_mean_line_of_all_its_sites_eV": {"r²SCAN": 2.73, "HSE06": 2.8, "PBEsol": 2.59}, "agreement_between_methods": "The three methods agree on the sign. They span 0.23 eV, or 8% of their mean size.", "parts_in_r²SCAN_eV": {"initial_state": 2.63, "screening": 0.34}, "alignment_and_images_included_in_r²SCAN_eV": 0.54, "reference_sites_in_r²SCAN": [{"share": 0.5, "neighbours": "4 Hf at 2.14 to 2.25 Å", "Bader_charge_e": -1.35, "shift_from_the_mean_eV": 0.24}, {"is_this_atom's": true, "share": 0.5, "neighbours": "3 Hf at 2.04 to 2.14 Å", "Bader_charge_e": -1.29, "shift_from_the_mean_eV": -0.24}]}], "structure_in_r²SCAN": {"shape": "One Si lies 0.89 Å from a 7-fold site of Hf, with 4 O at 1.70 to 1.78 Å and 1 N at 1.87 Å. One N lies 0.99 Å from a 7-fold site of Hf, with 3 O at 1.37 to 1.44 Å, 1 Si at 1.87 Å and 1 Hf at 2.76 Å. Those two atoms are 1.86 Å apart.", "largest_force_eV_per_Å": 0.02, "triplet_above_the_closed_shell_at_this_structure_and_k_point_eV": 4.72, "nearest_and_most_shifted_atoms": {"columns": "atom, x, y and z (Å from the defect's middle), Bader charge (e), and initial-state shift (eV; Hf 4f, N 1s, O 1s and Si 2p) from its own site in the perfect crystal, or for one of the defect's own atoms from its reference", "rows": ["Si1 -0.879 -0.253 -0.179 +3.16 +1.17", "N2 0.880 0.253 0.179 +0.23 +9.87", "O3 1.271 1.263 -0.659 -0.81 +2.85", "O4 1.791 -0.793 0.189 -0.81 +2.63", "O5 0.931 0.737 1.532 -0.83 +2.85", "O6 -0.788 -1.473 -1.358 -1.48 +1.11", "O7 -1.582 0.928 0.854 -1.49 +1.19", "O8 -1.060 -1.479 1.063 -1.48 +0.99", "O9 -1.162 0.855 -1.541 -1.47 +1.19", "O10 -3.355 -1.138 0.190 -1.31 +0.72", "Hf11 2.591 -0.523 2.201 +2.64 +0.68", "Hf12 -2.324 -2.782 -0.506 +2.65 +0.52", "O13 3.603 1.058 0.952 -1.34 +0.49", "Hf14 -2.734 -0.535 2.176 +2.64 +0.48", "Hf15 -1.854 -0.559 -3.130 +2.65 +0.50", "Hf16 -2.292 2.545 -0.489 +2.65 +0.48", "Hf17 -0.477 2.115 2.567 +2.68 +0.93"]}, "references": {"N_O(-1)": "One N lies on a 4-fold site of O, with 4 Hf at 2.10 to 2.17 Å and 4 O at 2.57 to 2.70 Å. The site of O that holds N is of kind 1 of 2, which has 4 Hf at 2.14 to 2.25 Å in the perfect crystal.", "Si_Hf(0)": "One Si lies 0.52 Å from a 7-fold site of Hf, with 4 O at 1.64 to 1.73 Å."}, "primitive_cell_Å": ["5.1136 0.0000 -0.0068", "0.0000 5.1816 0.0000", "-0.8647 0.0000 5.2237"], "supercell_matrix": [[-1, 2, -1], [1, 2, 1], [2, -1, -1]], "nearest_image_Å": 12.4}, "run_times": ["r²SCAN relaxation in VASP, with core levels and a triplet's single point, 3 runs (144 to 145 atoms): 472 to 917 s each on 16 vCPUs (AMD EPYC, Intel Xeon).", "r²SCAN relaxation of the perfect cell in VASP, with core levels and Bader charges (144 atoms): 341 s on 16 vCPUs (AMD EPYC).", "r²SCAN single point in VASP, and its Bader charges in critic2, 4 runs (144 to 145 atoms): 196 to 306 s each on 16 vCPUs (AMD EPYC, Intel Xeon).", "r²SCAN single points without a core hole and with each, in VASP, from a semilocal warm-up, 4 runs (144 to 145 atoms): 379 to 1,209 s each on 16 vCPUs (AMD EPYC, Intel Xeon).", "HSE06 single point without a core hole, in VASP, from a semilocal warm-up, 4 runs (144 to 145 atoms): 1,096 to 2,164 s each on 16 vCPUs (AMD EPYC, Intel Xeon).", "HSE06 single point with a core hole, in VASP, from a semilocal warm-up, 7 runs (144 to 145 atoms): 1,254 to 2,163 s each on 16 vCPUs (AMD EPYC, Intel Xeon).", "PBEsol single points without a core hole and with each, in VASP, from a semilocal warm-up, 4 runs (144 to 145 atoms): 199 to 549 s each on 16 vCPUs (AMD EPYC).", "PBEsol single point without a core hole, in VASP, from a semilocal warm-up (144 atoms): 222 s on 16 vCPUs (AMD EPYC)."]}